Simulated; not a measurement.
{"step": "Mo(acac)3* → Mo(CH3C(O)CC(CH3)O)(acac)2* + H*", "covered_by": "NH*, 12 in the cell, or 6.8 a nm²", "abbreviations": {"acac": "acetylacetonate, C5H7O2"}, "face": "Mo(110)", "about": "Part of a network of reactions for the thermal atomic layer deposition of Mo on itself. The slab was cut from the crystal at rev-vdW-DF2's lattice (a = 3.149 Å), and is 6.7 Å thick, with its lowest 50% of atoms held. In rev-vdW-DF2's tests of this slab with Cl, CO and an adatom, a finer k-mesh than the energies' moved an energy of adsorption by up to 0.03 eV (1.5%), a wider cell (where the site was the same) by 0.02 eV (0.8%), and more held layers by 0.02 eV (0.9%), where the percentages are of those energies' mean size. ", "method": "Plane-wave PAW DFT in our DFT code. rev-vdW-DF2 made the structures and vibrations, from starts that learned potentials proposed, and r²SCAN+rVV10, optB88-vdW and RPBE are single points on those structures. optB88-vdW is close kin to rev-vdW-DF2, so their agreement shows little. RPBE has no dispersion, so it binds large fragments too weakly, to the slab and to each other. A star marks what is adsorbed. Energies are electronic, with no zero-point energy unless they say so. PET-MAD ran with D3 dispersion. The slab is Mo100, with its lowest 50 atoms held, in a cell of 1.75 nm² by 27.5 Å, with a dipole correction. Its k-mesh is 2×2 shifted for structures and 3×3 for energies, which are extrapolated from a Gaussian smearing of 0.2 eV. Each energy had a search for lower electronic states. rev-vdW-DF2's also tested for a magnet, and the other methods have spin only where it found one. In a bond or a structure the slab's atoms are marked (s) and the layer's (l), and z is from the slab's highest atom under the layer alone. Atoms count as bonded within 1.22 times the sum of their covalent radii plus 0.1 Å, and hollows of different stacking aren't told apart. Wavenumbers are with the slab held still, so by the reduced mass the stretch of a bond to one of its atoms is too low, by up to about half where that atom is much the lighter. The layer is held still too, so the stretch of a heavy atom's bond to one of its light atoms can be several times too low. The layer's copies are spectators, and whatever the equation names is added to them. Every structure has that same count, which stay whole on the slab but are arranged anew, and its energy is taken against the layer alone, as its own search arranged it, which needn't be the lowest way. What is added can squeeze the spectators into the rest of a small cell, which can cost more than on a wide face at this coverage. Only a metal atom that is added, bare or in a complex, may bond to spectators, and not if one of its ligands is their like. Any other bond to one counts as another species, and so as another step. Whether such a layer would form, or last at a process's temperature, isn't tested here. Each reactant and product is at its lowest found, in a cell of its own with the whole layer. But Mo(acac)3* was sought by landing the free molecule, so a lower form may lie behind a barrier. A path may pass through such a form, and the values still count from the given one.", "the_layer_alone_in_rev-vdW-DF2": {"copies_by_their_bonds": {"N to 3 Mo": 11, "N to 4 Mo": 1}}, "search": "The learned potential PET-MAD began 18 scans and 40 guesses with the bonds half made, tried tops in 64 further arrangements of the spectators, and refined the lowest. A further search put DFT's top on the clean face among the spectators. DFT tried only the lowest few paths, and a lower one may exist. Moves between sites, of the spectators too, are taken to be faster than the step.", "known_errors": ["Against 15 barriers of small molecules on Ru, Rh, Ir and NiAl, derived from measurements (three are those of functionals that match molecular beams, one of them RPBE), the mean absolute error was 0.41 eV (46% of the mean size) in rev-vdW-DF2, 0.50 (55%) in r²SCAN+rVV10, 0.35 (39%) in optB88-vdW and 0.16 (18%) in RPBE. On average rev-vdW-DF2 put the 7 from the gas 0.56 eV (77%) too low, the 5 splittings on the surface 0.29 eV (31%) too low and the 3 recombinations 0.28 eV (22%) too high. In rev-vdW-DF2, 29 differences between them of over 0.2 eV (0.87 on average) were 58% off, and 86% had the right sign. So rev-vdW-DF2 missed our pass mark (0.2 eV and 25%, with differences under 50% off and 85% right in sign). RPBE met it. Trends between faces are barely tested. No measured case had a halogen, a precursor or a large ligand, or was on Mo or a silicide.", "In all 26 whole reactions that were checked against tabulated enthalpies (of metal halides, carbonyls and RuO₄), all four methods put the way from the gaseous precursor to the film too far uphill, by a mean 1.6 to 1.9 eV a molecule (47% to 57% of the mean size). Their spread doesn't show this error, and how it's shared among the steps is unknown.", "That check is of clean faces. Among spectators only two values were checked, water's binding among O on Ru and CO's barrier to burning among O on Rh (with 0.44 of a layer, against the measured 0.5), and the mean absolute error was 0.18 eV (20% of the mean size) in rev-vdW-DF2, 0.33 (37%) in r²SCAN+rVV10, 0.18 (21%) in optB88-vdW and 0.27 (30%) in RPBE. These are too few for a pass.", "A lower arrangement may exist. A fragment that is no step's reactant has seldom had such a start.", "Of 161 random states and tops on covered faces, a search twice as long from another seed found one lower by over 0.1 eV for 29 (18%), by 1.12 eV at most, and only a higher one for 25. It found one for 1 of the 2 that had none.", "In 14 random cases with no spin in the narrower cells, VASP's r²SCAN+rVV10 gave the saddles' heights over their two ends within 0.008 eV of this program's on average (1.0% of their mean size), and 0.04 eV at worst."], "outcome": "The top is a saddle that was converged on DFT's forces, with a negative curvature along its mode. DFT relaxations from its two sides gave the structures before and after it. Those could stop at 0.05 eV/Å, so either may be a shelf and no true minimum.", "top_above_the_reactants_eV": {"covered": {"rev-vdW-DF2": 0.45, "r²SCAN+rVV10": 0.5, "optB88-vdW": 0.52, "RPBE": 0.26, "range": "0.26 eV, 60% of their mean size (0.07 eV without RPBE)"}, "clean": {"rev-vdW-DF2": 0.64, "r²SCAN+rVV10": 0.88, "optB88-vdW": 0.65, "RPBE": 0.63}}, "top_above_the_free_molecule_eV": {"covered": {"rev-vdW-DF2": -3.8, "r²SCAN+rVV10": -3.77, "optB88-vdW": -3.59, "RPBE": 1.64, "range": "5.44 eV, 170% of their mean size (0.21 eV without RPBE)", "signs": "differ, but only by RPBE's"}, "clean": {"rev-vdW-DF2": -6.19, "r²SCAN+rVV10": -6.41, "optB88-vdW": -5.86, "RPBE": -1.36}}, "rise_of_the_top_from_the_clean_face_eV": {"rev-vdW-DF2": 2.39, "r²SCAN+rVV10": 2.64, "optB88-vdW": 2.27, "RPBE": 3.0, "range": "0.73 eV, 28% of their mean size (0.37 eV without RPBE)", "signs": "agree"}, "entrance": "PET-MAD pressed the molecule through the layer onto the slab and lifted it off in several ways, and DFT relaxed only the highest point of the lowest one or two, with the height of its centre held and springs that keep its bonds from stretching far, which can raise it. A point whose layer then moved by over 0.8 Å is passed over, so the easiest way in may be lower. It lay 3.9 Å from the slab, and at -0.29 eV against the free molecule in rev-vdW-DF2. So no clear barrier over the gas was seen, but the potential may hide one further in.", "rates": {"about": "By transition-state theory, at kT/h over the highest in free energy of the top and the two sides, with no tunnelling, diffusion or count of equivalent paths. Where two fragments meet, a constant is per site, and is to be multiplied by both coverages. The adsorbate's atoms vibrate harmonically on a rigid slab, with imaginary modes and those under 50 cm⁻¹ raised to that, which understates the entropy of what is loosely bound. They leave out the layer's own vibrations and the entropy of its arrangements. The products apart have no energy here, so no rise to them is counted.", "°C": [200, 300, 400], "forward": {"rev-vdW-DF2_zero_point_change_to_the_top_eV": -0.12, "rev-vdW-DF2_prefactor_over_the_top_at_300_°C_per_s": "2.7e+13", "log10_rate_constant_per_s": {"rev-vdW-DF2": [9.9, 10.6, 11.1], "r²SCAN+rVV10": [9.4, 10.2, 10.7], "optB88-vdW": [9.1, 9.9, 10.5], "RPBE": [11.9, 12.2, 12.4], "range": [2.8, 2.3, 1.9], "range_without_RPBE": [0.8, 0.7, 0.6]}}, "from_the_gas": {"about": "Of an ideal gas that is trapped at every collision, and then either leaves or takes this step, on 15 sites a nm². It assumes a free way to where the path begins, which may be a ready hole in the layer, so the real chance may be orders of magnitude lower.", "collisions_per_site_and_s_at_10_Pa": [4100.0, 3700.0, 3400.0], "log10_chance_per_collision_if_the_way_in_is_free": {"rev-vdW-DF2": [0.0, 0.0, 0.0], "r²SCAN+rVV10": [0.0, 0.0, 0.0], "optB88-vdW": [0.0, 0.0, 0.0], "RPBE": [-27.1, -24.3, -22.3], "range": [27.1, 24.3, 22.3], "range_without_RPBE": [0.0, 0.0, 0.0]}}}, "in_rev-vdW-DF2": {"apart": {"Mo(acac)3*": "Mo to 4 Mo; C to 1 Mo (×5); O to 2 Mo (×2); C to 2 Mo; O to 1 Mo (×3)"}, "along_the_path": {"before": {"eV_against_the_top_on_the_structures_mesh": -0.44, "parting_C22–H23_Å": 1.1, "bonded": "Mo to 4 Mo; C to 1 Mo (×5); O to 2 Mo (×2); C to 2 Mo; O to 1 Mo (×3)"}, "top": {"eV_against_the_top_on_the_structures_mesh": 0.0, "parting_C22–H23_Å": 1.28, "bonded": "Mo to 4 Mo; C to 1 Mo (×2); O to 2 Mo (×2); C to 2 Mo (×3); O to 1 Mo (×3); H to 1 Mo"}, "after": {"eV_against_the_top_on_the_structures_mesh": -0.75, "parting_C22–H23_Å": 2.26, "bonded": "Mo to 4 Mo; C to 1 Mo (×2); O to 2 Mo (×3); C to 2 Mo (×3); H to 3 Mo; O to 1 Mo"}}, "at_the_top": {"bonds_to_the_slab_Å": {"Mo1–Mo(s)": [2.55, 2.7, 2.74, 3.41], "C6–Mo(s)": [2.23], "O7–Mo(s)": [2.2, 2.22], "C8–Mo(s)": [2.46, 2.52], "C10–Mo(s)": [2.26], "O15–Mo(s)": [2.19, 2.22], "C20–Mo(s)": [2.46, 2.47], "O21–Mo(s)": [2.03], "C22–Mo(s)": [2.16, 2.52], "H23–Mo(s)": [1.86], "O29–Mo(s)": [2.24], "O43–Mo(s)": [2.55]}, "own_bonds_Å": {"C2–C6": 1.51, "Mo1–O7": 2.1, "C6–O7": 1.43, "C6–C8": 1.45, "C8–C10": 1.47, "C10–C11": 1.51, "Mo1–O15": 2.16, "C10–O15": 1.44, "C16–C20": 1.52, "C20–O21": 1.37, "C20–C22": 1.47, "C22–H23": 1.28, "C22–C24": 1.4, "C24–C25": 1.49, "Mo1–O29": 2.08, "C24–O29": 1.34, "C30–C34": 1.5, "Mo1–O35": 2.1, "C34–O35": 1.29, "C34–C36": 1.4, "C36–C38": 1.4, "C38–C39": 1.49, "Mo1–O43": 2.04, "C38–O43": 1.31}, "bader_charge_e": -2.86, "bader_charges_e": {"Mo1": 1.39, "C2": 0.03, "C6": 0.27, "O7": -1.13, "C8": -0.23, "C10": 0.23, "C11": 0.04, "O15": -1.09, "C16": 0.03, "C20": 0.39, "O21": -1.06, "C22": -0.35, "C24": 0.59, "C25": 0.02, "O29": -1.17, "C30": 0.02, "C34": 0.72, "O35": -1.15, "C36": -0.06, "C38": 0.64, "C39": 0.0, "O43": -1.15}, "work_function_eV": {"the_layer_alone": 3.3, "with_it": 2.97}, "wavenumbers_cm-1": "106i 38 67 71 86 92 104 110 116 124 132 148 167 171 174 182 187 205 207 213 222 225 228 235 241 249 255 257 261 268 277 278 299 313 360 378 382 387 406 415 433 463 468 489 502 506 521 536 541 566 611 614 649 651 669 760 773 777 788 847 878 906 912 928 958 972 978 993 993 1001 1003 1008 1010 1011 1020 1026 1096 1128 1153 1172 1174 1205 1212 1255 1258 1331 1332 1336 1339 1344 1345 1353 1369 1397 1403 1408 1416 1417 1419 1421 1422 1425 1430 1435 1440 1462 1472 1507 1645 2885 2892 2907 2915 2917 2934 2967 2978 2980 2984 2984 2997 3000 3009 3010 3015 3036 3045 3051 3088", "to_the_nearest_spectators_Å": ["H14–H(l) 2.01", "H4–H(l) 2.07", "H3–H(l) 2.27"], "structure_Å": "Mo1 0.00 0.00 1.98; C2 -1.73 3.44 3.24; H3 -2.79 3.28 2.99; H4 -1.59 4.47 3.58; H5 -1.46 2.76 4.07; C6 -0.84 3.14 2.06; O7 -1.01 1.80 1.60; C8 0.53 3.62 2.08; H9 0.65 4.53 2.68; C10 1.76 2.83 1.99; C11 2.73 2.96 3.15; H12 2.37 2.38 4.02; H13 3.73 2.59 2.87; H14 2.83 4.00 3.47; O15 1.57 1.45 1.65; C16 -3.86 -5.20 3.06; H17 -3.44 -5.20 4.08; H18 -4.34 -6.18 2.91; H19 -4.62 -4.41 2.98; C20 -2.73 -5.00 2.06; O21 -1.86 -6.06 2.01; C22 -2.22 -3.65 1.85; H23 -3.11 -2.82 1.47; C24 -1.46 -2.78 2.63; C25 -0.94 -3.11 3.99; H26 -0.91 -4.20 4.12; H27 0.05 -2.69 4.17; H28 -1.62 -2.68 4.76; O29 -1.41 -1.51 2.20; C30 0.67 0.99 6.24; H31 -0.34 0.79 6.65; H32 1.42 0.69 6.98; H33 0.74 2.08 6.07; C34 0.84 0.27 4.93; O35 0.00 0.60 4.00; C36 1.85 -0.68 4.76; H37 2.48 -0.89 5.62; C38 2.10 -1.46 3.62; C39 3.10 -2.57 3.69; H40 2.58 -3.52 3.93; H41 3.58 -2.69 2.72; H42 3.85 -2.39 4.48; O43 1.44 -1.35 2.49; Mo(s) -2.42 1.31 -0.04; Mo(s) -1.40 -1.23 -0.02; Mo(s) 0.26 1.39 -0.14; Mo(s) 1.29 -1.23 -0.05; Mo(s) -0.78 4.17 0.08; Mo(s) 1.94 3.88 0.00; Mo(s) 2.93 1.40 -0.07; Mo(s) -2.27 -6.33 0.03; Mo(s) -3.17 -3.86 -0.07; Mo(s) -0.55 -3.74 -0.03; H(l) 3.13 5.39 2.04; H(l) -2.55 5.43 2.02; H(l) -4.95 3.02 2.32"}}, "notes": ["In RPBE the reactant lies above the free molecule at this structure, so barriers and rates from that state mean little there."], "run_times": ["a search for a fragment's layers with the learned potential PET-MAD (158 atoms): 1,638 s on 16 vCPUs (AMD EPYC).", "anneals by molecular dynamics, and relaxations with a learned potential, and not DFT (124 atoms): 31 s on one shared H100.", "relaxations with a learned potential, and not DFT (124 atoms): 2 s on one shared H100.", "rev-vdW-DF2 relaxation of a slab in our DFT code, 4 runs (124 atoms): 150 to 681 s each on 16 vCPUs (AMD EPYC, Intel Xeon).", "rev-vdW-DF2 single point on a slab in our DFT code, with a search for lower electronic states, 2 runs (124 atoms): 88 to 386 s each on 16 vCPUs (AMD EPYC).", "a search for a fragment's poses with the learned potential PET-MAD (143 atoms): 2,936 s on 16 vCPUs (AMD EPYC).", "a search for a step's saddles with the learned potential PET-MAD, 3 runs (143 to 167 atoms): 1,443 to 2,804 s each on 16 vCPUs (AMD EPYC).", "a search for a fragment's poses among spectators with the learned potential PET-MAD (167 atoms): 2,719 s on 16 vCPUs (AMD EPYC).", "rev-vdW-DF2 search for a saddle and its ends in our DFT code, with the learned potential PET-MAD choosing the steps, 3 runs (167 atoms): 1,876 to 4,774 s each on 16 vCPUs (AMD EPYC, Intel Xeon).", "a run of our DFT code that needed more memory, 2 runs (124 to 167 atoms): 255 to 741 s each on 16 vCPUs (AMD EPYC, Intel Xeon).", "rev-vdW-DF2 single point on a slab in our DFT code, with a search for lower electronic states, 2 runs (124 to 167 atoms): 261 to 354 s each on 32 vCPUs (AMD EPYC).", "r²SCAN+rVV10 single point on a slab in our DFT code, with a search for lower electronic states, 2 runs (124 to 167 atoms): 304 to 402 s each on 16 vCPUs (AMD EPYC).", "optB88-vdW single point on a slab in our DFT code, with a search for lower electronic states, 2 runs (124 to 167 atoms): 151 to 166 s each on 16 vCPUs (AMD EPYC, Intel Xeon).", "RPBE single point on a slab in our DFT code, with a search for lower electronic states, 2 runs (124 to 167 atoms): 117 to 185 s each on 16 vCPUs (AMD EPYC, Intel Xeon).", "rev-vdW-DF2 force constants of an adsorbate by finite differences in our DFT code, 8 runs (167 atoms): 1,325 to 2,480 s each on 16 vCPUs (AMD EPYC, Intel Xeon)."]}